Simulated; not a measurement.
{"formula": "TiPd4Cu", "space_group": "C2/m", "property": "relaxed structure and formation energy", "method": {"name": "r²SCAN", "program": "dft", "known_error": "On alloys and other crystals with few anions or none in our tests, it missed measured formation enthalpies by 0.05 eV per atom and volumes by 1.5% on average. Its competing phases and elements may have used any of our builds. Put on one zero, their energies agreed within 0.13 meV per atom in nine of ten, but about one magnetic run in fifty ended in another state."}, "notes": ["A learned potential took the relaxation's first steps, and DFT finished it. No distortion of lower symmetry was looked for, except any that an order of spins or orbitals brings, so the crystal may be unstable against one.", "The hull is built from a list of measured and predicted phases of these elements, in the same method. Most of those were relaxed by a learned potential and then loosely by DFT, which in a few left the potential's cell as it was.", "In our tests the cohesive energies of 22 transition metals missed by 0.4 eV per atom on average, and a compound carries its elements' errors in proportion.", "The states at the Fermi level are averaged over about 0.1 eV.", "A label such as Pd1 counts that element's sites, in the structure's order.", "The formation energy is relative to ω-Ti (lower in r²SCAN than its usual form), fcc Pd (ferromagnetic in r²SCAN, unlike the real metal; the moments lower that metal by about 10 meV per Pd atom) and fcc Cu.", "Our list of phases has no other structure of this formula, so none was compared."], "values": {"formation_energy_eV_per_atom": -0.439, "energy_above_hull_meV_per_atom": 42, "cohesive_energy_eV_per_atom": 4.6, "band_gap_eV": 0.0, "states_at_fermi_level_per_eV_per_atom": 0.42, "unenhanced_sommerfeld_coefficient_mJ_per_K2_per_mol_of_atoms": 0.99, "density_g_per_cm3": 10.32, "volume_Å3_per_atom": 14.41, "magnetic_order": "none", "dimensions_of_bonding": 3, "is_polar": false, "nearest_neighbours_Å": {"Pd–Cu": 2.63, "Ti–Pd": 2.63}, "neighbours": {"Ti": "10 Pd (4 at 2.63, 4 at 2.67 and 2 at 2.98 Å) and 2 Cu at 2.79 Å [cuboctahedron]", "Pd1": "2 Cu at 2.63 Å, 3 Ti (2 at 2.67 and 1 at 2.98 Å) and 7 Pd (1 at 2.74, 5 at 2.78 and 1 at 2.81 Å) [cuboctahedron]", "Pd2": "2 Ti at 2.63 Å, 3 Cu (2 at 2.65 and 1 at 3.00 Å) and 7 Pd (1 at 2.74, 5 at 2.78 and 1 at 2.81 Å) [cuboctahedron]", "Cu": "10 Pd (4 at 2.63, 4 at 2.65 and 2 at 3.00 Å) and 2 Ti at 2.79 Å [cuboctahedron]"}, "shortest_distances_of_other_pairs_Å": {"Ti–Ti": 3.56, "Cu–Cu": 3.56}, "lowest_mixture_of_other_formulas": [{"formula": "TiPd3", "space_group": "P6_3/mmc", "share_of_atoms": 0.4, "formation_energy_eV_per_atom": -0.658, "structure_is_from": "the Materials Project"}, {"formula": "TiPd6Cu5", "space_group": "Cmmm", "share_of_atoms": 0.4, "formation_energy_eV_per_atom": -0.299, "structure_is_from": "OQMD"}, {"formula": "TiPd5", "space_group": "Cmmm", "share_of_atoms": 0.2, "formation_energy_eV_per_atom": -0.491, "structure_is_by_analogy": true}], "energy_above_that_mixture_meV_per_atom": 42}, "structure": {"cell": {"a": 9.186, "b": 3.555, "c": 5.584, "beta": 108.55}, "sites": [["Ti", "2a", 0, 0, 0], ["Pd", "4i", 0.3421, 0, 0.174], ["Pd", "4i", 0.3439, 0, 0.6723], ["Cu", "2c", 0, 0, 0.5]], "relaxed_in": "r²SCAN", "before_relaxation": {"source": "a calculated one from the Alexandria database", "space_group": "C2/m", "cell": {"a": 9.235, "b": 3.621, "c": 5.633, "beta": 108.57}, "sites": [["Ti", "2a", 0, 0, 0], ["Pd", "4i", 0.3417, 0, 0.1735], ["Pd", "4i", 0.3435, 0, 0.6731], ["Cu", "2c", 0, 0, 0.5]]}}, "notes_on_the_results": {"notes": ["No lower state came from starting with parallel or opposed spins."]}, "run_times": {"relaxation_and_ground_state": ["The learned potential PET-MAD, first guess at the structure, which DFT may not use (6 atoms): 13 s on 4 vCPUs (AMD EPYC).", "r²SCAN single point, 8 runs (6 atoms): from 10 s (108 k-points, spin-polarised) to 21 s (972 k-points) on 4 vCPUs, summing to 1.9 min.", "r²SCAN single point, 5 runs (12 atoms, spin-polarised, light settings): from 11 s to 17 s (both of those: 200 k-points) on 16 vCPUs, summing to 69 s.", "r²SCAN relaxation, 2 runs (6 atoms): 9 s (525 k-points, 5 steps) and 12 s (972 k-points, 4 steps) on 16 vCPUs (AMD EPYC).", "r²SCAN single point with band energies (6 atoms, 525 k-points, bands at 614 k-points): 11 s on 16 vCPUs (Intel Xeon).", "Together these used 35 vCPU-minutes."]}}